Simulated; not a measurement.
{"material": "TaNi₂Ga on GaAs(110)", "family": "metallic compounds on III–V and II–VI semiconductors", "design": {"semiconductor": "GaAs", "face": "(110)", "contact": "TaNi2Ga"}, "name": "TaNi₂Ga on GaAs(110)", "semiconductor": "GaAs", "semiconductor_face": "(110)", "contact": "TaNi2Ga", "contact_structure": "relaxed from COD 1522471", "contact_space_group": "Fm-3m", "spin": "none, so any magnetic order is left out", "terminating_element": null, "segregated_element": null, "method": "Periodic cells of alternating semiconductor and contact, each with two interfaces and its own orientation of the contact, which takes the strain. The learned potential PET-MAD chose each cell's endings and arrangement. Our DFT code then relaxed all but the semiconductor's middle in r²SCAN (PAW, 480 eV). A barrier joins r²SCAN's Fermi level to the bulk's HSE06 band edges through the electrostatic potential in that middle, with spin–orbit coupling in the valence edge. It and the interface energy are means of the cell's two interfaces. The interface energy is against the bulk semiconductor and the strained contact, whose strain energy is the learned potential's, at the chemical potentials given, which are in the middle of any range that is left free, and against the pure element for any added atoms. That with no reservoir has each cell at the potentials that favour it least, of those that the two crystals allow. A relaxation has settled once its forces are under 0.12 eV/Å and the next step promises under 0.03 eV, or once they are under 0.35 eV/Å and two steps have gained under 0.03 eV.", "check_against_measurements": {"summary": "This method failed its comparison with measurements on such contacts. Against 47 published barriers of cleanly laid contacts on III–V crystals, nearly all pure metals and two on an antimony-covered face, it was 0.30 eV off (root mean square), and 0.19 eV too low on average. The difference between two contacts on one crystal was 0.22 eV off, which is worse than the 0.17 eV of predicting none, though the difference between two semiconductors under one metal did beat that. These compounds, the ordered alloys and interface energies are unchecked. So these values are this method's, and aren't known to be a real contact's.", "properties": {}}, "notes": ["arsenic's chemical potential is against its layers as r²SCAN relaxed them, which lie much further apart than in grey arsenic", "every interface is clean and at 0 K; the search lets the outer 3 to 4 Å of each crystal mix, which for a reactive metal can take up most or all of the contact, as that may be only 11 Å thick", "the search is short and can miss the lowest arrangement, and the barriers have no image lowering or band bending", "the k-mesh is shifted to leave out the zone's centre, so states at a band's very edge aren't sampled; a negative barrier means that the Fermi level lies in the band, and its size is rough", "VASP supplied the band edges' small steps from the k-mesh to the true extrema, and the spin–orbit shift"], "electron_barrier_eV": 0.53, "hole_barrier_eV": 0.69, "hse06_band_gap_eV": 1.23, "interface_energy_J_per_m2": 0.76, "interface_energy_with_no_reservoir_J_per_m2": 1.1, "values_are": "means over the cells", "cells_without_a_result": 0, "barrier_standard_error_eV": 0.08, "barrier_standard_error_is": "from the 0.14 eV by which such a contact's cells usually scatter", "chemical_potentials_against_the_elements_eV": {"Ga": -0.45, "As": -0.45, "Ta": -0.51, "Ni": -0.25}, "cells": [{"contact_face": "(100)", "contact_strains_percent": [1.6, -4.2], "area_angstrom2": 68.2, "formula": "As39Ga55Ni43Ta16", "electron_barrier_eV": 0.51, "hole_barrier_eV": 0.72, "interface_energy_J_per_m2": 0.94, "k_mesh": [6, 2, 1], "largest_force_eV_per_angstrom": 0.116, "relaxation_settled": true, "thickest_mixed_layer_angstrom": 0.0, "contact_atoms": 75, "contact_atoms_over_3.6_angstrom_from_the_semiconductors": 43, "structure_from_the_learned_potential": {"lattice_angstrom": [[0.0, 5.671, 0.0], [-12.029, 0.0, 0.0], [1.994, 2.759, 39.745]], "species": ["Ni", "Ni", "Ni", "Ni", "Ni", "Ni", "Ni", "Ni", "Ga", "Ga", "Ga", "Ga", "Ta", "Ta", "Ta", "Ta", "Ni", "Ni", "Ni", "Ni", "Ni", "Ni", "Ni", "Ni", "Ni", "Ga", "Ga", "Ga", "As", "As", "As", "As", "As", "As", "Ga", "Ga", "Ga", "Ga", "Ga", "Ga", "As", "As", "As", "Ga", "As", "Ga", "As", "Ga", "As", "Ga", "As", "Ga", "As", "Ga", "As", "Ga", "As", "Ga", "As", "Ga", "As", "Ga", "As", "Ga", "As", "Ga", "As", "Ga", "As", "Ga", "As", "Ga", "As", "Ga", "As", "Ga", "As", "Ga", "As", "Ga", "As", "Ga", "As", "Ga", "As", "As", "As", "As", "Ga", "Ga", "Ga", "Ga", "Ga", "Ga", "As", "As", "As", "As", "As", "As", "Ga", "Ga", "Ga", "Ni", "Ni", "Ni", "Ni", "Ni", "Ni", "Ni", "Ni", "Ni", "Ni", "Ta", "Ta", "Ga", "Ta", "Ta", "Ga", "Ga", "Ga", "Ni", "Ni", "Ni", "Ni", "Ni", "Ni", "Ni", "Ni", "Ga", "Ga", "Ga", "Ga", "Ta", "Ta", "Ta", "Ta", "Ni", "Ni", "Ni", "Ni", "Ni", "Ni", "Ni", "Ni", "Ga", "Ga", "Ga", "Ga", "Ta", "Ta", "Ta", "Ta"], "cartesian_positions_angstrom": [[-5.404, 3.401, -17.066], [-2.605, 3.399, -17.065], [-5.441, 0.415, -16.998], [-2.568, 0.415, -16.998], [-11.371, 3.464, -16.557], [-8.672, 3.468, -16.553], [-8.594, 0.631, -16.546], [-11.447, 0.632, -16.546], [-4.004, 1.815, -15.707], [-1.082, 4.914, -15.406], [-6.927, 4.916, -15.406], [-10.022, 1.991, -15.135], [-6.785, 2.156, -15.286], [-1.225, 2.154, -15.284], [-10.021, 4.875, -14.927], [-4.006, 4.528, -15.218], [-2.7, 0.669, -13.999], [-5.309, 0.669, -14.004], [-11.871, 0.65, -13.753], [-8.171, 0.654, -13.756], [-8.496, 3.274, -13.7], [-11.546, 3.276, -13.696], [-4.005, 2.682, -13.467], [-1.948, 4.11, -13.333], [-6.066, 4.11, -13.332], [-10.021, 1.78, -12.475], [-6.51, 2.023, -12.418], [-1.502, 2.026, -12.415], [-4.006, 4.829, -12.415], [-7.909, 4.751, -12.1], [-0.109, 4.75, -12.095], [-6.061, 1.431, -10.052], [-1.948, 1.432, -10.05], [-10.019, 1.423, -10.021], [-4.006, 5.742, -10.073], [-8.044, 5.681, -9.838], [-11.995, 5.683, -9.835], [-5.986, 2.84, -8.029], [-2.03, 2.841, -8.028], [-10.022, 2.833, -8.005], [-4.008, 4.281, -8.079], [-12.032, 4.197, -7.959], [-8.012, 4.198, -7.96], [0.0, 0.0, -6.015], [-2.005, 1.418, -6.015], [-8.019, 0.0, -6.015], [-10.024, 1.418, -6.015], [-4.01, 0.0, -6.015], [-6.015, 1.418, -6.015], [-10.024, 2.835, -4.01], [0.0, 4.253, -4.01], [-6.015, 2.835, -4.01], [-8.019, 4.253, -4.01], [-2.005, 2.835, -4.01], [-4.01, 4.253, -4.01], [-8.019, 0.0, -2.005], [-10.024, 1.418, -2.005], [-4.01, 0.0, -2.005], [-6.015, 1.418, -2.005], [0.0, 0.0, -2.005], [-2.005, 1.418, -2.005], [-6.015, 2.835, 0.0], [-8.019, 4.253, 0.0], [-2.005, 2.835, 0.0], [-4.01, 4.253, 0.0], [-10.024, 2.835, 0.0], [-12.029, 4.253, 0.0], [-4.01, 0.0, 2.005], [-6.015, 1.418, 2.005], [0.0, 0.0, 2.005], [-2.005, 1.418, 2.005], [-8.019, 0.0, 2.005], [-10.024, 1.418, 2.005], [-2.005, 2.835, 4.01], [-4.01, 4.253, 4.01], [-10.024, 2.835, 4.01], [-12.029, 4.253, 4.01], [-6.015, 2.835, 4.01], [-8.019, 4.253, 4.01], [0.0, 0.0, 6.015], [-2.005, 1.418, 6.015], [-8.019, 0.0, 6.015], [-10.024, 1.418, 6.015], [-4.01, 0.0, 6.015], [-6.015, 1.418, 6.015], [-4.019, 4.196, 7.958], [-12.026, 4.196, 7.959], [-8.022, 4.284, 8.085], [-2.007, 2.828, 8.005], [-9.996, 2.841, 8.031], [-6.049, 2.841, 8.031], [-4.006, 5.695, 9.82], [-0.006, 5.696, 9.822], [-8.021, 5.721, 10.095], [-2.006, 1.42, 10.029], [-5.982, 1.435, 10.067], [-10.058, 1.436, 10.067], [-4.234, 4.687, 12.062], [-11.814, 4.686, 12.064], [-8.022, 4.772, 12.438], [-5.53, 1.959, 12.455], [-10.518, 1.956, 12.456], [-2.009, 1.804, 12.488], [-2.01, 4.898, 12.674], [-10.054, 4.037, 13.393], [-5.992, 4.039, 13.396], [-8.023, 2.601, 13.489], [-3.584, 3.226, 13.756], [-0.436, 3.227, 13.758], [-3.856, 0.595, 13.785], [-0.169, 0.595, 13.786], [-6.724, 0.594, 14.031], [-9.322, 0.594, 14.033], [-8.025, 4.453, 15.248], [-2.009, 4.797, 15.118], [-2.013, 1.922, 15.151], [-5.256, 2.084, 15.311], [-10.794, 2.081, 15.312], [-10.972, 4.839, 15.452], [-5.076, 4.84, 15.454], [-8.023, 1.741, 15.743], [-3.473, 0.626, 16.599], [-0.547, 0.629, 16.6], [-3.378, 3.324, 16.645], [-0.642, 3.319, 16.642], [-9.46, 0.331, 17.031], [-6.588, 0.331, 17.037], [-6.628, 3.333, 17.103], [-9.424, 3.335, 17.103], [-2.009, 4.798, 18.263], [-11.097, 1.86, 18.262], [-8.025, 4.708, 18.554], [-4.951, 1.86, 18.26], [-4.851, 4.681, 18.303], [-2.01, 1.94, 18.384], [-11.195, 4.683, 18.301], [-8.025, 1.836, 18.597], [-0.35, 0.498, 19.97], [-9.669, 3.344, 19.837], [-6.339, 0.366, 19.806], [-3.715, 3.198, 20.002], [-3.672, 0.501, 19.97], [-0.31, 3.206, 20.0], [-9.712, 0.367, 19.809], [-6.384, 3.342, 19.838], [-2.009, 1.87, 21.238], [-10.945, 4.691, 21.548], [-8.026, 1.96, 21.518], [-5.106, 4.691, 21.548], [-5.19, 1.842, 21.499], [-2.012, 4.669, 21.176], [-10.862, 1.843, 21.498], [-8.024, 4.784, 21.441]]}, "structure_relaxed_in_r2scan": {"lattice_angstrom": [[0.0, 5.671, 0.0], [-12.029, 0.0, 0.0], [1.997, 2.722, 39.737]], "species": ["Ni", "Ni", "Ni", "Ni", "Ni", "Ni", "Ni", "Ni", "Ga", "Ga", "Ga", "Ga", "Ta", "Ta", "Ta", "Ta", "Ni", "Ni", "Ni", "Ni", "Ni", "Ni", "Ni", "Ni", "Ni", "Ga", "Ga", "Ga", "As", "As", "As", "As", "As", "As", "Ga", "Ga", "Ga", "Ga", "Ga", "Ga", "As", "As", "As", "Ga", "As", "Ga", "As", "Ga", "As", "Ga", "As", "Ga", "As", "Ga", "As", "Ga", "As", "Ga", "As", "Ga", "As", "Ga", "As", "Ga", "As", "Ga", "As", "Ga", "As", "Ga", "As", "Ga", "As", "Ga", "As", "Ga", "As", "Ga", "As", "Ga", "As", "Ga", "As", "Ga", "As", "As", "As", "As", "Ga", "Ga", "Ga", "Ga", "Ga", "Ga", "As", "As", "As", "As", "As", "As", "Ga", "Ga", "Ga", "Ni", "Ni", "Ni", "Ni", "Ni", "Ni", "Ni", "Ni", "Ni", "Ni", "Ta", "Ta", "Ga", "Ta", "Ta", "Ga", "Ga", "Ga", "Ni", "Ni", "Ni", "Ni", "Ni", "Ni", "Ni", "Ni", "Ga", "Ga", "Ga", "Ga", "Ta", "Ta", "Ta", "Ta", "Ni", "Ni", "Ni", "Ni", "Ni", "Ni", "Ni", "Ni", "Ga", "Ga", "Ga", "Ga", "Ta", "Ta", "Ta", "Ta"], "cartesian_positions_angstrom": [[-5.422, 3.435, -16.998], [-2.595, 3.435, -17.002], [-5.437, 0.442, -16.952], [-2.579, 0.444, -16.958], [-11.388, 3.538, -16.526], [-8.656, 3.538, -16.533], [-8.591, 0.627, -16.539], [-11.453, 0.628, -16.534], [-4.008, 1.846, -15.647], [-1.096, 4.961, -15.381], [-6.923, 4.961, -15.379], [-10.02, 2.03, -15.163], [-6.802, 2.198, -15.226], [-1.215, 2.198, -15.226], [-10.022, 4.917, -14.836], [-4.008, 4.565, -15.185], [-2.71, 0.715, -13.955], [-5.306, 0.715, -13.957], [-11.886, 0.703, -13.723], [-8.159, 0.704, -13.721], [-8.544, 3.219, -13.625], [-11.501, 3.218, -13.627], [-4.008, 2.723, -13.401], [-1.937, 4.153, -13.323], [-6.081, 4.153, -13.322], [-10.023, 1.672, -12.46], [-6.486, 2.081, -12.375], [-1.529, 2.082, -12.375], [-4.009, 4.836, -12.398], [-7.941, 4.753, -12.096], [-0.076, 4.752, -12.097], [-6.075, 1.422, -10.028], [-1.943, 1.422, -10.029], [-10.024, 1.42, -9.991], [-4.009, 5.742, -10.083], [-8.06, 5.674, -9.837], [-11.988, 5.674, -9.838], [-5.986, 2.844, -8.031], [-2.033, 2.843, -8.032], [-10.024, 2.842, -8.004], [-4.009, 4.288, -8.075], [-12.037, 4.198, -7.949], [-8.012, 4.197, -7.949], [0.0, 0.0, -6.015], [-2.005, 1.418, -6.015], [-8.019, 0.0, -6.015], [-10.024, 1.418, -6.015], [-4.01, 0.0, -6.015], [-6.015, 1.418, -6.015], [-10.024, 2.835, -4.01], [0.0, 4.253, -4.01], [-6.015, 2.835, -4.01], [-8.019, 4.253, -4.01], [-2.005, 2.835, -4.01], [-4.01, 4.253, -4.01], [-8.019, 0.0, -2.005], [-10.024, 1.418, -2.005], [-4.01, 0.0, -2.005], [-6.015, 1.418, -2.005], [0.0, 0.0, -2.005], [-2.005, 1.418, -2.005], [-6.015, 2.835, 0.0], [-8.019, 4.253, 0.0], [-2.005, 2.835, 0.0], [-4.01, 4.253, 0.0], [-10.024, 2.835, 0.0], [-12.029, 4.253, 0.0], [-4.01, 0.0, 2.005], [-6.015, 1.418, 2.005], [0.0, 0.0, 2.005], [-2.005, 1.418, 2.005], [-8.019, 0.0, 2.005], [-10.024, 1.418, 2.005], [-2.005, 2.835, 4.01], [-4.01, 4.253, 4.01], [-10.024, 2.835, 4.01], [-12.029, 4.253, 4.01], [-6.015, 2.835, 4.01], [-8.019, 4.253, 4.01], [0.0, 0.0, 6.015], [-2.005, 1.418, 6.015], [-8.019, 0.0, 6.015], [-10.024, 1.418, 6.015], [-4.01, 0.0, 6.015], [-6.015, 1.418, 6.015], [-4.017, 4.195, 7.941], [-12.023, 4.195, 7.941], [-8.02, 4.291, 8.077], [-2.006, 2.83, 8.014], [-9.993, 2.844, 8.04], [-6.048, 2.843, 8.04], [-3.991, 5.68, 9.821], [-0.021, 5.68, 9.821], [-8.021, 5.723, 10.105], [-2.006, 1.418, 10.011], [-5.97, 1.428, 10.054], [-10.072, 1.428, 10.054], [-4.221, 4.66, 12.039], [-11.823, 4.66, 12.039], [-8.021, 4.766, 12.416], [-5.54, 1.993, 12.441], [-10.505, 1.993, 12.44], [-2.007, 1.753, 12.497], [-2.007, 4.878, 12.672], [-10.041, 4.071, 13.372], [-6.002, 4.071, 13.374], [-8.022, 2.619, 13.424], [-3.57, 3.168, 13.712], [-0.445, 3.169, 13.714], [-3.859, 0.594, 13.734], [-0.157, 0.594, 13.735], [-6.721, 0.633, 14.014], [-9.322, 0.633, 14.013], [-8.023, 4.456, 15.211], [-2.008, 4.786, 15.08], [-2.01, 1.932, 15.225], [-5.199, 2.057, 15.309], [-10.844, 2.057, 15.307], [-10.973, 4.828, 15.424], [-5.07, 4.828, 15.426], [-8.022, 1.752, 15.696], [-3.458, 0.535, 16.663], [-0.56, 0.536, 16.658], [-3.399, 3.386, 16.696], [-0.619, 3.386, 16.689], [-9.453, 0.322, 16.981], [-6.593, 0.321, 16.979], [-6.61, 3.325, 17.041], [-9.437, 3.324, 17.042], [-2.005, 4.786, 18.321], [-11.072, 1.863, 18.298], [-8.025, 4.707, 18.531], [-4.978, 1.863, 18.299], [-4.93, 4.688, 18.345], [-2.006, 1.942, 18.354], [-11.12, 4.688, 18.343], [-8.022, 1.849, 18.528], [-0.394, 0.498, 19.938], [-9.604, 3.344, 19.891], [-6.41, 0.39, 19.859], [-3.653, 3.233, 19.965], [-3.624, 0.499, 19.931], [-0.364, 3.234, 19.974], [-9.639, 0.393, 19.854], [-6.446, 3.346, 19.896], [-2.012, 1.869, 21.258], [-10.962, 4.696, 21.542], [-8.027, 1.955, 21.513], [-5.088, 4.696, 21.543], [-5.14, 1.847, 21.479], [-2.015, 4.689, 21.262], [-10.907, 1.847, 21.481], [-8.027, 4.791, 21.498]]}}, {"contact_face": "(110)", "contact_strains_percent": [-4.2, -4.2], "area_angstrom2": 45.5, "formula": "As28Ga40Ni30Ta14", "electron_barrier_eV": 0.64, "hole_barrier_eV": 0.59, "interface_energy_J_per_m2": 0.61, "k_mesh": [4, 4, 1], "largest_force_eV_per_angstrom": 0.066, "relaxation_settled": true, "thickest_mixed_layer_angstrom": 0.2, "contact_atoms": 58, "contact_atoms_over_3.6_angstrom_from_the_semiconductors": 40, "structure_from_the_learned_potential": {"lattice_angstrom": [[4.01, 5.671, 0.0], [-4.01, 5.671, 0.0], [-1.759, 2.843, 43.383]], "species": ["Ni", "Ga", "Ni", "Ni", "Ga", "Ta", "Ta", "Ni", "Ga", "Ni", "Ta", "Ni", "Ga", "Ni", "Ta", "Ni", "As", "As", "Ni", "Ga", "As", "Ga", "Ga", "As", "As", "As", "Ga", "Ga", "Ga", "Ga", "As", "As", "Ga", "As", "Ga", "As", "Ga", "As", "Ga", "As", "Ga", "As", "Ga", "As", "Ga", "As", "Ga", "As", "Ga", "As", "Ga", "As", "Ga", "As", "Ga", "As", "Ga", "As", "Ga", "As", "As", "As", "Ga", "Ga", "Ga", "Ga", "As", "As", "Ga", "As", "Ni", "As", "Ni", "Ta", "Ni", "Ni", "Ga", "Ta", "Ni", "Ga", "Ni", "Ta", "Ta", "Ni", "Ga", "Ni", "Ga", "Ni", "Ni", "Ni", "Ta", "Ta", "Ni", "Ni", "Ga", "Ga", "Ni", "Ni", "Ta", "Ta", "Ni", "Ni", "Ga", "Ga", "Ni", "Ni", "Ta", "Ta", "Ni", "Ni", "Ga", "Ga"], "cartesian_positions_angstrom": [[-0.038, 3.243, -18.536], [-2.041, 7.449, -18.405], [-0.028, 5.907, -18.483], [3.996, 6.112, -18.624], [2.019, 7.381, -18.285], [2.098, 4.603, -18.107], [-2.135, 4.695, -17.94], [0.037, 8.62, -18.05], [-0.033, 4.124, -16.225], [1.915, 8.351, -16.09], [0.1, 1.305, -16.267], [-1.998, 8.628, -16.164], [-0.025, 9.855, -15.823], [1.923, 5.575, -15.696], [-0.21, 6.908, -16.151], [-1.949, 5.155, -15.29], [2.144, 7.26, -14.046], [-2.123, 7.259, -14.182], [3.991, 5.831, -14.06], [0.13, 5.531, -13.88], [-0.015, 10.068, -12.216], [1.898, 8.588, -11.94], [-1.908, 8.533, -11.991], [0.015, 4.182, -11.927], [2.01, 7.085, -10.019], [-2.001, 7.068, -10.038], [-0.001, 11.309, -10.089], [0.011, 5.687, -9.969], [1.999, 8.51, -8.012], [-1.996, 8.5, -8.024], [-0.0, 9.931, -8.039], [0.004, 4.241, -8.006], [0.0, 0.0, -6.015], [-2.005, 7.088, -6.015], [0.0, 5.671, -6.015], [2.005, 7.088, -6.015], [2.005, 2.835, -4.01], [0.0, 9.924, -4.01], [-2.005, 2.835, -4.01], [0.0, 4.253, -4.01], [-4.01, 5.671, -2.005], [-2.005, 7.088, -2.005], [0.0, 5.671, -2.005], [2.005, 7.088, -2.005], [2.005, 2.835, 0.0], [0.0, 9.924, 0.0], [-2.005, 2.835, 0.0], [0.0, 4.253, 0.0], [0.0, 0.0, 2.005], [-2.005, 7.088, 2.005], [0.0, 5.671, 2.005], [2.005, 7.088, 2.005], [-2.005, 8.506, 4.01], [0.0, 9.924, 4.01], [-2.005, 2.835, 4.01], [0.0, 4.253, 4.01], [0.0, 0.0, 6.015], [-2.005, 7.088, 6.015], [0.0, 5.671, 6.015], [2.005, 7.088, 6.015], [0.001, 4.235, 8.03], [-0.008, 9.922, 8.018], [1.996, 8.534, 7.975], [-2.002, 8.465, 8.068], [-0.094, 5.7, 9.982], [0.108, 11.426, 9.937], [1.992, 7.02, 9.925], [-1.986, 7.235, 10.204], [1.874, 8.372, 11.872], [0.13, 4.43, 12.173], [-1.978, 8.668, 12.051], [-0.125, 10.092, 12.04], [-0.057, 2.328, 13.269], [-1.79, 4.081, 14.14], [-0.005, 5.802, 14.156], [0.075, 8.415, 13.701], [-1.984, 7.031, 13.823], [1.903, 4.15, 14.26], [0.09, 11.191, 14.081], [2.041, 6.971, 14.216], [-2.037, 5.792, 16.033], [0.134, 1.862, 15.934], [-0.085, 7.436, 16.107], [-1.984, 8.947, 16.611], [-0.005, 10.214, 16.273], [-1.974, 3.072, 16.467], [0.041, 4.616, 16.402], [2.051, 6.073, 16.523], [0.104, 8.738, 18.316], [0.08, 3.178, 18.444], [-1.977, 4.658, 18.432], [2.169, 4.657, 18.631], [-3.888, 6.216, 18.122], [0.098, 6.098, 18.449], [-1.915, 7.466, 18.559], [2.12, 7.449, 18.595], [-1.84, 5.978, 20.583], [2.114, 5.981, 20.774], [0.136, 7.497, 20.691], [0.136, 1.749, 20.687], [-1.899, 8.976, 20.791], [-1.836, 3.308, 20.573], [0.136, 10.286, 20.685], [0.137, 4.624, 20.696], [0.154, 8.744, 23.062], [0.176, 3.183, 22.938], [-1.909, 4.664, 22.739], [2.237, 4.661, 22.931], [-3.873, 6.22, 23.252], [0.162, 6.102, 22.95], [-1.862, 7.453, 22.773], [2.174, 7.471, 22.811]]}, "structure_relaxed_in_r2scan": {"lattice_angstrom": [[4.01, 5.671, 0.0], [-4.01, 5.671, 0.0], [-1.581, 2.816, 43.383]], "species": ["Ni", "Ga", "Ni", "Ni", "Ga", "Ta", "Ta", "Ni", "Ga", "Ni", "Ta", "Ni", "Ga", "Ni", "Ta", "Ni", "As", "As", "Ni", "Ga", "As", "Ga", "Ga", "As", "As", "As", "Ga", "Ga", "Ga", "Ga", "As", "As", "Ga", "As", "Ga", "As", "Ga", "As", "Ga", "As", "Ga", "As", "Ga", "As", "Ga", "As", "Ga", "As", "Ga", "As", "Ga", "As", "Ga", "As", "Ga", "As", "Ga", "As", "Ga", "As", "As", "As", "Ga", "Ga", "Ga", "Ga", "As", "As", "Ga", "As", "Ni", "As", "Ni", "Ta", "Ni", "Ni", "Ga", "Ta", "Ni", "Ga", "Ni", "Ta", "Ta", "Ni", "Ga", "Ni", "Ga", "Ni", "Ni", "Ni", "Ta", "Ta", "Ni", "Ni", "Ga", "Ga", "Ni", "Ni", "Ta", "Ta", "Ni", "Ni", "Ga", "Ga", "Ni", "Ni", "Ta", "Ta", "Ni", "Ni", "Ga", "Ga"], "cartesian_positions_angstrom": [[-0.086, 3.327, -18.521], [-2.09, 7.52, -18.408], [-0.085, 5.926, -18.476], [3.943, 6.202, -18.662], [1.967, 7.464, -18.275], [2.107, 4.669, -18.079], [-2.232, 4.776, -17.802], [-0.024, 8.634, -17.93], [-0.076, 4.132, -16.229], [1.881, 8.36, -16.052], [0.078, 1.294, -16.263], [-2.034, 8.704, -16.138], [-0.062, 9.851, -15.688], [1.899, 5.627, -15.698], [-0.288, 6.894, -16.15], [-1.966, 5.186, -15.238], [2.118, 7.253, -14.035], [-2.165, 7.319, -14.177], [3.992, 5.863, -13.995], [0.134, 5.492, -13.889], [-0.017, 10.081, -12.164], [1.899, 8.606, -11.94], [-1.911, 8.547, -11.985], [0.015, 4.197, -11.897], [2.01, 7.103, -10.009], [-2.007, 7.084, -10.025], [-0.006, 11.32, -10.06], [0.009, 5.704, -9.958], [1.996, 8.511, -8.007], [-1.996, 8.502, -8.019], [-0.003, 9.94, -8.026], [0.003, 4.247, -8.0], [0.0, 0.0, -6.015], [-2.005, 7.088, -6.015], [0.0, 5.671, -6.015], [2.005, 7.088, -6.015], [2.005, 2.835, -4.01], [0.0, 9.924, -4.01], [-2.005, 2.835, -4.01], [0.0, 4.253, -4.01], [-4.01, 5.671, -2.005], [-2.005, 7.088, -2.005], [0.0, 5.671, -2.005], [2.005, 7.088, -2.005], [2.005, 2.835, 0.0], [0.0, 9.924, 0.0], [-2.005, 2.835, 0.0], [0.0, 4.253, 0.0], [0.0, 0.0, 2.005], [-2.005, 7.088, 2.005], [0.0, 5.671, 2.005], [2.005, 7.088, 2.005], [-2.005, 8.506, 4.01], [0.0, 9.924, 4.01], [-2.005, 2.835, 4.01], [0.0, 4.253, 4.01], [0.0, 0.0, 6.015], [-2.005, 7.088, 6.015], [0.0, 5.671, 6.015], [2.005, 7.088, 6.015], [0.003, 4.238, 8.017], [-0.022, 9.926, 8.014], [1.988, 8.54, 7.97], [-2.009, 8.462, 8.054], [-0.105, 5.7, 9.981], [0.094, 11.434, 9.943], [1.976, 7.025, 9.904], [-1.997, 7.235, 10.167], [1.849, 8.319, 11.896], [0.136, 4.474, 12.181], [-2.01, 8.689, 12.0], [-0.137, 10.079, 12.04], [-0.062, 2.341, 13.247], [-1.743, 4.049, 14.154], [0.005, 5.857, 14.144], [0.081, 8.451, 13.704], [-1.968, 7.006, 13.696], [1.902, 4.119, 14.267], [0.098, 11.185, 14.059], [2.056, 6.959, 14.234], [-2.009, 5.784, 15.938], [0.2, 1.925, 15.813], [-0.128, 7.489, 16.086], [-1.965, 9.023, 16.663], [0.01, 10.283, 16.279], [-1.948, 3.076, 16.48], [0.057, 4.669, 16.414], [2.063, 6.144, 16.521], [0.172, 8.731, 18.35], [0.13, 3.327, 18.539], [-1.993, 4.752, 18.413], [2.295, 4.752, 18.636], [-3.811, 6.399, 17.998], [0.165, 6.089, 18.496], [-1.864, 7.554, 18.614], [2.196, 7.51, 18.609], [-1.759, 6.039, 20.601], [2.143, 6.039, 20.786], [0.192, 7.53, 20.695], [0.193, 1.716, 20.693], [-1.879, 9.002, 20.817], [-1.747, 3.329, 20.568], [0.192, 10.298, 20.693], [0.193, 4.667, 20.692], [0.217, 8.727, 23.043], [0.259, 3.328, 22.845], [-1.908, 4.751, 22.75], [2.384, 4.751, 22.975], [-3.821, 6.4, 23.395], [0.223, 6.086, 22.892], [-1.809, 7.51, 22.776], [2.254, 7.553, 22.768]]}}, {"contact_face": "(110)", "contact_strains_percent": [-4.2, -4.2], "area_angstrom2": 68.2, "formula": "As39Ga60Ni43Ta21", "electron_barrier_eV": 0.46, "hole_barrier_eV": 0.77, "interface_energy_J_per_m2": 0.73, "k_mesh": [4, 4, 1], "largest_force_eV_per_angstrom": 0.087, "relaxation_settled": true, "thickest_mixed_layer_angstrom": 0.1, "contact_atoms": 85, "contact_atoms_over_3.6_angstrom_from_the_semiconductors": 60, "structure_from_the_learned_potential": {"lattice_angstrom": [[4.01, 5.671, 0.0], [-8.019, 5.671, 0.0], [-1.944, 1.924, 41.847]], "species": ["Ga", "Ga", "Ga", "Ni", "Ni", "Ni", "Ta", "Ni", "Ta", "Ta", "Ni", "Ni", "Ni", "Ga", "Ni", "Ni", "Ni", "Ta", "Ga", "Ga", "Ta", "Ta", "Ni", "Ni", "Ga", "Ni", "Ga", "Ga", "As", "As", "As", "As", "As", "As", "Ga", "Ga", "Ga", "Ga", "Ga", "Ga", "As", "As", "As", "Ga", "As", "Ga", "As", "Ga", "As", "Ga", "As", "Ga", "As", "Ga", "As", "Ga", "As", "Ga", "As", "Ga", "As", "Ga", "As", "Ga", "As", "Ga", "As", "Ga", "As", "Ga", "As", "Ga", "As", "Ga", "As", "Ga", "As", "Ga", "As", "Ga", "As", "Ga", "As", "Ga", "As", "As", "As", "As", "Ga", "Ga", "Ga", "Ga", "Ga", "Ga", "As", "As", "As", "As", "As", "As", "Ga", "Ga", "Ga", "Ni", "Ni", "Ta", "Ga", "Ta", "Ga", "Ni", "Ta", "Ga", "Ni", "Ni", "Ni", "Ni", "Ni", "Ta", "Ta", "Ni", "Ta", "Ni", "Ni", "Ni", "Ga", "Ga", "Ga", "Ni", "Ni", "Ni", "Ta", "Ta", "Ta", "Ga", "Ga", "Ga", "Ni", "Ni", "Ni", "Ni", "Ni", "Ni", "Ta", "Ta", "Ta", "Ga", "Ga", "Ga", "Ni", "Ni", "Ni", "Ni", "Ni", "Ni", "Ta", "Ta", "Ta", "Ga", "Ga", "Ga", "Ni", "Ni", "Ni"], "cartesian_positions_angstrom": [[-1.388, 8.532, -16.619], [-0.189, 4.763, -16.766], [-6.912, 6.614, -16.504], [-0.839, 2.319, -16.867], [0.627, 7.144, -16.765], [1.651, 3.179, -16.824], [-4.162, 7.694, -16.536], [-2.083, 6.301, -16.591], [-2.73, 3.904, -16.444], [2.492, 5.475, -16.266], [-4.891, 5.22, -16.172], [-3.279, 10.003, -16.009], [-0.166, 8.827, -14.571], [-2.031, 1.926, -14.657], [-2.564, 8.015, -14.557], [-5.567, 7.105, -14.53], [0.019, 0.647, -14.353], [0.441, 3.298, -14.527], [-3.4, 5.809, -14.343], [-4.763, 9.283, -14.203], [-0.579, 6.181, -14.424], [-6.05, 4.727, -13.84], [1.812, 5.416, -13.457], [-2.087, 4.044, -13.449], [-6.467, 7.438, -12.398], [-0.847, 2.015, -12.398], [-1.734, 7.918, -12.372], [0.793, 7.594, -12.393], [-4.11, 10.794, -12.196], [-0.129, 4.399, -12.208], [-4.098, 4.383, -12.069], [2.038, 7.174, -10.109], [-2.006, 7.057, -10.062], [-5.97, 7.104, -10.002], [0.032, 5.665, -9.994], [-4.002, 5.662, -9.957], [-4.002, 11.425, -9.83], [-1.991, 8.483, -8.038], [-2.024, 2.841, -8.028], [-6.018, 8.529, -8.003], [-0.004, 4.237, -8.024], [-4.016, 4.236, -7.996], [-4.0, 9.882, -7.981], [-4.01, 5.671, -6.015], [-2.005, 7.088, -6.015], [0.0, 0.0, -6.015], [-6.015, 7.088, -6.015], [0.0, 5.671, -6.015], [-2.005, 1.418, -6.015], [-2.005, 8.506, -4.01], [-4.01, 4.253, -4.01], [2.005, 2.835, -4.01], [-4.01, 9.924, -4.01], [-2.005, 2.835, -4.01], [0.0, 4.253, -4.01], [-4.01, 5.671, -2.005], [-2.005, 7.088, -2.005], [0.0, 0.0, -2.005], [-6.015, 7.088, -2.005], [0.0, 5.671, -2.005], [-2.005, 1.418, -2.005], [-2.005, 8.506, 0.0], [-4.01, 4.253, 0.0], [2.005, 2.835, 0.0], [-4.01, 9.924, 0.0], [-2.005, 2.835, 0.0], [0.0, 4.253, 0.0], [-4.01, 5.671, 2.005], [-2.005, 7.088, 2.005], [0.0, 0.0, 2.005], [-6.015, 7.088, 2.005], [0.0, 5.671, 2.005], [-2.005, 1.418, 2.005], [-2.005, 8.506, 4.01], [-4.01, 4.253, 4.01], [2.005, 2.835, 4.01], [-4.01, 9.924, 4.01], [-2.005, 2.835, 4.01], [0.0, 4.253, 4.01], [-4.01, 5.671, 6.015], [-2.005, 7.088, 6.015], [0.0, 0.0, 6.015], [-6.015, 7.088, 6.015], [0.0, 5.671, 6.015], [-2.005, 1.418, 6.015], [-4.035, 9.861, 7.989], [-0.011, 4.272, 8.017], [-3.995, 4.228, 8.007], [-6.069, 8.507, 8.001], [-1.998, 8.53, 7.999], [-1.98, 2.821, 8.051], [-4.002, 11.28, 9.935], [-4.026, 5.748, 9.896], [0.044, 5.711, 9.988], [-6.063, 7.079, 9.988], [-1.984, 7.108, 10.006], [2.06, 7.084, 10.102], [0.127, 4.385, 12.065], [-3.832, 10.176, 12.239], [-3.942, 4.899, 12.192], [-6.754, 7.623, 12.3], [-1.36, 2.149, 12.411], [-2.384, 7.634, 12.363], [2.185, 4.091, 13.423], [-5.96, 5.424, 13.474], [-1.896, 4.72, 13.802], [0.82, 5.882, 14.174], [-0.283, 0.55, 14.438], [-4.529, 3.594, 14.319], [-3.78, 6.397, 14.074], [-3.364, 8.992, 14.514], [-5.8, 7.664, 14.587], [0.076, 3.195, 14.482], [-1.384, 7.115, 14.453], [-2.294, 2.371, 14.6], [-3.138, 4.231, 16.22], [-0.735, 5.177, 15.969], [-5.313, 5.58, 16.17], [1.593, 4.072, 16.302], [2.448, 6.367, 16.721], [0.2, 7.405, 16.528], [-1.835, 8.829, 16.61], [0.915, 1.571, 16.776], [-4.628, 8.043, 16.777], [-2.692, 6.624, 16.336], [-3.772, 10.42, 16.756], [-1.049, 2.945, 16.595], [0.282, 3.379, 18.668], [-0.89, 7.224, 18.868], [-6.35, 5.169, 18.696], [-1.768, 4.907, 18.379], [-3.1, 8.412, 18.784], [-0.37, 0.946, 18.972], [-4.358, 3.803, 18.497], [-5.81, 7.59, 18.915], [0.992, 5.713, 18.634], [2.88, 4.209, 18.659], [-2.354, 2.447, 18.666], [-3.976, 6.1, 18.334], [-2.94, 4.191, 20.586], [-4.42, 8.134, 21.097], [2.712, 6.264, 21.346], [-4.926, 5.717, 20.816], [1.656, 4.044, 20.908], [0.495, 7.385, 20.988], [-3.506, 10.398, 20.94], [-0.921, 2.881, 20.931], [-2.354, 6.682, 20.824], [-0.543, 5.157, 20.452], [-1.455, 8.982, 20.712], [1.106, 1.534, 21.244], [-6.043, 5.286, 23.172], [0.476, 3.384, 23.174], [-0.592, 7.256, 23.323], [-0.12, 0.991, 23.427], [-1.48, 4.91, 22.809], [-2.74, 8.543, 22.998], [1.248, 5.734, 23.237], [-4.108, 3.863, 22.877], [-5.546, 7.649, 23.309], [-3.62, 6.216, 23.021], [3.193, 4.247, 23.024], [-2.134, 2.465, 23.19]]}, "structure_relaxed_in_r2scan": {"lattice_angstrom": [[4.01, 5.671, 0.0], [-8.019, 5.671, 0.0], [-1.932, 1.917, 41.848]], "species": ["Ga", "Ga", "Ga", "Ni", "Ni", "Ni", "Ta", "Ni", "Ta", "Ta", "Ni", "Ni", "Ni", "Ga", "Ni", "Ni", "Ni", "Ta", "Ga", "Ga", "Ta", "Ta", "Ni", "Ni", "Ga", "Ni", "Ga", "Ga", "As", "As", "As", "As", "As", "As", "Ga", "Ga", "Ga", "Ga", "Ga", "Ga", "As", "As", "As", "Ga", "As", "Ga", "As", "Ga", "As", "Ga", "As", "Ga", "As", "Ga", "As", "Ga", "As", "Ga", "As", "Ga", "As", "Ga", "As", "Ga", "As", "Ga", "As", "Ga", "As", "Ga", "As", "Ga", "As", "Ga", "As", "Ga", "As", "Ga", "As", "Ga", "As", "Ga", "As", "Ga", "As", "As", "As", "As", "Ga", "Ga", "Ga", "Ga", "Ga", "Ga", "As", "As", "As", "As", "As", "As", "Ga", "Ga", "Ga", "Ni", "Ni", "Ta", "Ga", "Ta", "Ga", "Ni", "Ta", "Ga", "Ni", "Ni", "Ni", "Ni", "Ni", "Ta", "Ta", "Ni", "Ta", "Ni", "Ni", "Ni", "Ga", "Ga", "Ga", "Ni", "Ni", "Ni", "Ta", "Ta", "Ta", "Ga", "Ga", "Ga", "Ni", "Ni", "Ni", "Ni", "Ni", "Ni", "Ta", "Ta", "Ta", "Ga", "Ga", "Ga", "Ni", "Ni", "Ni", "Ni", "Ni", "Ni", "Ta", "Ta", "Ta", "Ga", "Ga", "Ga", "Ni", "Ni", "Ni"], "cartesian_positions_angstrom": [[-1.354, 8.524, -16.608], [-0.165, 4.751, -16.75], [-6.964, 6.62, -16.441], [-0.87, 2.331, -16.904], [0.659, 7.164, -16.785], [1.656, 3.155, -16.833], [-4.158, 7.633, -16.507], [-2.014, 6.306, -16.669], [-2.751, 3.928, -16.443], [2.459, 5.443, -16.099], [-4.936, 5.216, -16.099], [-3.306, 9.971, -16.043], [-0.146, 8.805, -14.547], [-1.98, 1.989, -14.659], [-2.549, 8.014, -14.558], [-5.571, 7.12, -14.51], [0.033, 0.665, -14.25], [0.464, 3.336, -14.503], [-3.386, 5.823, -14.348], [-4.718, 9.257, -14.149], [-0.533, 6.159, -14.421], [-6.05, 4.724, -13.829], [1.814, 5.424, -13.484], [-2.076, 4.11, -13.446], [-6.488, 7.377, -12.386], [-0.836, 2.124, -12.343], [-1.695, 7.903, -12.373], [0.828, 7.613, -12.403], [-4.095, 10.755, -12.182], [-0.119, 4.411, -12.187], [-4.111, 4.38, -12.069], [2.037, 7.178, -10.094], [-2.021, 7.06, -10.064], [-5.98, 7.083, -9.996], [0.025, 5.674, -9.993], [-4.01, 5.643, -9.955], [-4.021, 11.426, -9.824], [-1.997, 8.476, -8.046], [-2.024, 2.841, -8.032], [-6.024, 8.526, -8.011], [-0.008, 4.247, -8.01], [-4.019, 4.232, -7.98], [-4.003, 9.879, -7.968], [-4.01, 5.671, -6.015], [-2.005, 7.088, -6.015], [0.0, 0.0, -6.015], [-6.015, 7.088, -6.015], [0.0, 5.671, -6.015], [-2.005, 1.418, -6.015], [-2.005, 8.506, -4.01], [-4.01, 4.253, -4.01], [2.005, 2.835, -4.01], [-4.01, 9.924, -4.01], [-2.005, 2.835, -4.01], [0.0, 4.253, -4.01], [-4.01, 5.671, -2.005], [-2.005, 7.088, -2.005], [0.0, 0.0, -2.005], [-6.015, 7.088, -2.005], [0.0, 5.671, -2.005], [-2.005, 1.418, -2.005], [-2.005, 8.506, 0.0], [-4.01, 4.253, 0.0], [2.005, 2.835, 0.0], [-4.01, 9.924, 0.0], [-2.005, 2.835, 0.0], [0.0, 4.253, 0.0], [-4.01, 5.671, 2.005], [-2.005, 7.088, 2.005], [0.0, 0.0, 2.005], [-6.015, 7.088, 2.005], [0.0, 5.671, 2.005], [-2.005, 1.418, 2.005], [-2.005, 8.506, 4.01], [-4.01, 4.253, 4.01], [2.005, 2.835, 4.01], [-4.01, 9.924, 4.01], [-2.005, 2.835, 4.01], [0.0, 4.253, 4.01], [-4.01, 5.671, 6.015], [-2.005, 7.088, 6.015], [0.0, 0.0, 6.015], [-6.015, 7.088, 6.015], [0.0, 5.671, 6.015], [-2.005, 1.418, 6.015], [-4.032, 9.858, 7.975], [-0.007, 4.271, 8.002], [-3.993, 4.217, 7.992], [-6.064, 8.502, 8.011], [-1.999, 8.517, 8.017], [-1.974, 2.813, 8.054], [-3.999, 11.25, 9.944], [-4.02, 5.725, 9.888], [0.037, 5.694, 9.988], [-6.055, 7.057, 9.981], [-1.993, 7.096, 10.027], [2.058, 7.071, 10.085], [0.13, 4.354, 12.034], [-3.84, 10.109, 12.224], [-3.919, 4.871, 12.174], [-6.71, 7.6, 12.302], [-1.353, 2.14, 12.375], [-2.476, 7.57, 12.385], [2.179, 4.058, 13.421], [-6.008, 5.419, 13.506], [-1.864, 4.708, 13.765], [0.801, 5.875, 14.105], [-0.276, 0.499, 14.412], [-4.562, 3.602, 14.28], [-3.773, 6.314, 14.114], [-3.413, 8.997, 14.531], [-5.785, 7.603, 14.635], [0.092, 3.124, 14.42], [-1.384, 7.109, 14.44], [-2.277, 2.327, 14.54], [-3.043, 4.253, 16.041], [-0.681, 5.191, 15.964], [-5.249, 5.546, 16.239], [1.605, 4.079, 16.173], [2.408, 6.373, 16.736], [0.179, 7.501, 16.452], [-1.946, 8.825, 16.677], [0.958, 1.552, 16.86], [-4.627, 8.04, 16.82], [-2.695, 6.634, 16.366], [-3.787, 10.484, 16.746], [-1.009, 2.911, 16.547], [0.177, 3.326, 18.698], [-1.014, 7.27, 18.76], [-6.288, 5.293, 18.67], [-1.824, 4.868, 18.296], [-3.197, 8.618, 18.833], [-0.455, 0.848, 19.032], [-4.364, 3.849, 18.434], [-5.86, 7.654, 19.008], [0.841, 5.732, 18.503], [2.656, 4.238, 18.473], [-2.363, 2.418, 18.625], [-3.9, 6.228, 18.519], [-2.988, 4.158, 20.501], [-4.441, 8.162, 21.115], [2.729, 6.326, 21.454], [-4.943, 5.744, 20.866], [1.666, 4.171, 20.891], [0.448, 7.318, 21.01], [-3.484, 10.454, 21.03], [-0.951, 2.921, 20.932], [-2.422, 6.688, 20.698], [-0.595, 5.174, 20.352], [-1.447, 9.009, 20.678], [1.105, 1.656, 21.255], [-6.04, 5.232, 23.164], [0.474, 3.449, 23.175], [-0.437, 7.284, 23.446], [-0.04, 1.041, 23.487], [-1.412, 5.064, 22.748], [-2.632, 8.464, 22.948], [1.368, 5.769, 23.371], [-4.029, 3.862, 22.795], [-5.522, 7.682, 23.297], [-3.647, 6.202, 23.096], [3.317, 4.269, 23.114], [-2.033, 2.538, 23.175]]}}], "notes_on_the_results": {"notes": ["the search could add or remove atoms at the chemical potentials given, as if from a reservoir, and the interface energy includes what that gained; had the two crystals been their only source, with pure elements left over, the same cells would give 1.10 J/m², or less if those elements reacted in turn", "the calculated gap is 0.2 to 0.4 eV narrower than the measured one"]}, "run_times": ["structure search with the learned potential PET-MAD, 3 runs (112 to 163 atoms): 629 to 716 s each on 16 vCPUs (AMD EPYC).", "r²SCAN relaxation in our DFT code, 3 runs (112 to 163 atoms): 302 to 941 s each on 16 vCPUs (AMD EPYC, Intel Xeon).", "r²SCAN single point in our DFT code (153 atoms): 1,441 s on 16 vCPUs (AMD EPYC).", "r²SCAN single point in our DFT code (112 atoms): 235 s on 16 vCPUs (AMD EPYC).", "r²SCAN single point in our DFT code (163 atoms): 335 s on 60 vCPUs (AMD EPYC)."]}